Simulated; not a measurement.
{"formula": "MoMn2Ni9", "space_group": "P4/mmm", "property": "magnetic ground state among collinear orders", "method": {"name": "r²SCAN", "program": "dft", "known_error": "On metals of V to Ni other than oxides and halides in our tests, it told rightly whether a magnet has a net moment or is an antiferromagnet in 82 of 96, made strong magnets' net moments 14% too large on average, and gave moments to 13 of 22 that have no magnetic order. Its competing phases and elements may have used any of our builds. Put on one zero, their energies agreed within 0.13 meV per atom in nine of ten, but about one magnetic run in fifty ended in another state."}, "notes": ["The moments are spins alone, and a site's is that within a sphere whose radius is about 0.4 of its atom's shortest bond.", "A label such as Ni2 counts that element's sites, in the structure's order.", "Plain r²SCAN's moments in the antiferromagnetic metals that we tested were about right where the measured ones are large, but 1 to 2 μB too high where those are about 2 μB or less. Plain r²SCAN also gives moments, small or large, to many metals that have no magnetic order."], "caution": "Some of these results are doubtful; see the notes after them.", "structure": {"cell": {"a": 3.564, "c": 10.731}, "sites": [["Mo", "1a", 0, 0, 0], ["Mn", "2g", 0, 0, 0.3376], ["Ni", "1c", 0.5, 0.5, 0], ["Ni", "2e", 0, 0.5, 0.5], ["Ni", "2h", 0.5, 0.5, 0.3328], ["Ni", "4i", 0, 0.5, 0.1665]], "relaxed_in": "r²SCAN", "starting_structure": "a calculated one from the Alexandria database"}, "values": {"magnetic_order": "antiferromagnetic", "kind_of_order_is_decided_in_this_method": false, "net_moment_μB_per_formula_unit": 0.0, "site_moments_μB": {"Mn": [3.66, -3.66], "Ni2": [0.76, -0.76], "Ni3": [0.73, -0.73], "Ni4": [0.44, -0.44]}, "list_of_orders": [{"order": "the ground state's order (spins opposed in none of the Mn–Mn pairs at 3.49 Å, none at 3.56 Å and all at 7.25 Å)", "energy_meV_per_magnetic_atom": -1.9}, {"order": "parallel spins", "energy_meV_per_magnetic_atom": 0}, {"order": "spins opposed in none of the Mn–Mn pairs at 3.49 Å, 1/4 at 3.56 Å and none at 7.25 Å", "energy_meV_per_magnetic_atom": 51}, {"order": "spins opposed in all of the Mn–Mn pairs at 3.49 Å, none at 3.56 Å and all at 7.25 Å", "energy_meV_per_magnetic_atom": 61}]}, "ground_state": {"method": "r²SCAN", "program": "dft", "energy_above_hull_meV_per_atom": 21}, "notes_on_the_results": {"notes": ["By their coarse meshes of k-points, the list's energies can be several meV off.", "The magnetic order is undecided, since the lowest states are too close to rank with confidence. One of them has a net moment of 11.8 μB per formula unit, and the values are for another. Spins are parallel out to 6.67 Å, and opposed in 1/5 of the Ni3–Ni3 pairs at 7.13 Å and in all of the Mn–Mn pairs at 7.25 Å. That leaves out the Ni atoms with smaller moments. The spins form (001) layers 1.8 to 7.2 Å apart, three up and three down.", "This is the lowest state found from 14 collinear starts. The list's distances and energies, per magnetic atom, are from rougher runs with fewer k-points, on the structure relaxed from parallel spins. With the full k-points, and relaxed only where that promised a gain, this state lies 2.2 meV per magnetic atom below parallel spins. Relaxing this order promised next to no gain, so its structure is the one to which the parallel start relaxed. The list leaves out further states, from +65 up. The atoms that count as magnetic here are all of the Mn and 4/9 of the Ni."]}}